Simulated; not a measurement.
{"material": "amorphous SiO₂/largely crystalline HfO₂ with an oxide layer of 75% Y and 25% La", "family": "dipole layers between amorphous silica and largely crystalline hafnia", "design": {"dopant": "Y", "codopant": "La", "share": 25}, "added_cations_1e14_per_cm2": {"La": 1.81, "Y": 5.44}, "method": "Learned potentials made this structure. NEP89 quenched the two films, and PET-MAD relaxed them, and then, with every mass set to 25 u, melted the middle of the stack at 5000 K, held it at 3200 K for 4.5 ps, cooled it to 1400 K in 9 ps and then to 100 K, and relaxed it. r²SCAN at 500 eV (PAW, Γ point, dipole correction) then relaxed it for up to 12 steps, towards 0.12 eV/Å. Atoms tagged 0 stayed where the potentials put them, and those tagged 2 moved as one body. The undoped stacks' and crystalline oxides' values were calculated beforehand in the DFT code, with the same PAW files. A threshold shift is the vacuum step of a blank, which is the same stack with a layer of HfO₂, less this stack's.", "check_against_measurements": "This method missed its check: for six elements, differences between mean shifts were 0.32 V off, where 0.25 was allowed and predicting no change gives 0.44. That supports a large change's direction, and not its size. The other quantities are unchecked. Measured with Y alone, in other stacks: −0.14 V for 0.1 nm of its oxide, and −0.22 V for 0.7 nm (Zheng et al., IEEE Transactions on Electron Devices, 2022).", "limits": "There is no silicon channel, gate metal or fixed charge, and the layer was put at the interface by hand. The potentials have no explicit long-range electrostatics. PET-MAD's energies favour large dipoles more than r²SCAN's do, so it probably exaggerates differences between layers. The slab's free faces can set its gap. The melt's height is fixed by an assumed volume for each oxide, which the added thickness mostly repeats.", "note": "This is one small glass. Its step scatters from glass to glass by 0.6 to 1.2 V, depending on the layer, so only the mean of many is a prediction. A state's shares are as the DFT code divides it among the atoms, and another division would give other shares.", "zero_of_the_shifts": "The blank only adds HfO₂ to HfO₂, which should shift nothing, yet its vacuum step lies 0.26 ± 0.05 V from that of the stack with no layer, for an unknown cause. So the zero of these shifts is unsure by about that much, and those from the blank were mostly more negative than the measured ones.", "threshold_shift_of_all_cells_V": {"mean": -0.357, "standard_error": 0.072, "cells": 128, "mean_from_the_stack_with_no_layer": -0.092}, "r2SCAN": {"vacuum_step_hafnia_less_silica_eV": -1.261, "slab_gap_eV": 4.326, "highest_filled_state_shares": {"O": 0.93, "Si": 0.01, "Hf": 0.01, "Y": 0.03, "La": 0.01}, "lowest_empty_state_shares": {"O": 0.4, "Si": 0.0, "Hf": 0.59, "Y": 0.0, "La": 0.0}, "threshold_shift_V": -0.416, "largest_force_left_eV_per_angstrom": 0.106, "dopants": {"La": {"effective_coordination_number": 5.36, "oxygen_bond_angstrom": 2.4, "share_of_its_oxygens_on_Si": 0.31, "share_of_its_oxygens_on_Hf": 0.69}, "Y": {"effective_coordination_number": 5.73, "oxygen_bond_angstrom": 2.281, "share_of_its_oxygens_on_Si": 0.41, "share_of_its_oxygens_on_Hf": 0.7}}, "Si_O_Si_bridges": 42, "oxygens_on_one_Si": 12, "O_O_bonds": 0}, "structure_from_the_learned_potentials": {"cell_angstrom": [10.5, 10.5, 29.0], "elements": "O O O O Si O O Si Si Si O O Si O O O O Si Si O O O O O Si Si O Si O O O O O Si Si Si O Si Si Si Si O O O O O O Si O O O O O O O O O O Si Si Si O O Si O O Si O O O Si O O O Hf O O Hf O O O Hf O O Hf O Hf Hf O O O O Hf Hf Hf O O O Hf Hf O O O O O O O Hf Hf Hf Hf O O Hf Hf O O O O Hf O O Hf Hf O Hf O Hf O O O Hf O O O O O O Hf O O O O O Y O O O O Y Y La O O O O Y Y Y O O La O O", "tags": "01001011111001110110111010011010100000000111001001101010000100000110111021211212122221222112111221122222221111111222111112112112121212122222121111111111111111111111", "positions_angstrom": [[6.782, 2.084, 7.296], [9.686, 8.276, 10.464], [2.41, 1.189, 8.094], [6.141, 0.869, 5.057], [0.237, 1.331, 13.859], [6.708, 7.78, 6.325], [5.465, 7.363, 12.148], [10.384, 1.987, 10.741], [10.217, 5.022, 9.627], [6.376, 8.618, 11.59], [3.258, 3.346, 12.506], [4.824, 8.987, 5.178], [7.979, 6.825, 6.743], [5.371, 2.057, 11.767], [4.669, 6.138, 9.788], [10.211, 10.283, 13.99], [10.348, 5.186, 7.978], [2.341, 0.478, 9.511], [8.574, 7.435, 9.682], [9.706, 1.882, 7.699], [1.244, 1.289, 10.32], [5.361, 4.782, 11.99], [8.852, 5.833, 10.003], [5.014, 4.557, 7.494], [5.144, 0.788, 10.792], [10.426, 5.354, 6.363], [1.465, 5.712, 5.911], [5.865, 2.353, 15.441], [2.098, 9.409, 9.167], [2.702, 5.34, 8.189], [10.142, 3.476, 10.151], [10.083, 3.88, 5.806], [10.418, 1.87, 12.349], [9.359, 0.531, 8.533], [7.016, 2.098, 5.684], [4.957, 0.007, 5.785], [5.346, 5.989, 5.235], [6.513, 0.741, 8.153], [1.21, 9.049, 7.817], [5.143, 7.518, 5.845], [9.977, 2.309, 6.152], [7.141, 7.926, 10.328], [0.809, 6.958, 13.049], [1.728, 1.518, 14.514], [9.336, 6.486, 5.868], [7.905, 10.429, 8.172], [3.629, 0.786, 10.355], [2.366, 6.455, 7.062], [0.948, 1.643, 5.818], [5.318, 9.77, 11.249], [6.156, 1.151, 9.623], [7.331, 5.355, 6.932], [0.911, 5.634, 10.6], [8.602, 1.874, 5.344], [4.113, 3.676, 9.921], [1.222, 7.476, 7.607], [6.362, 3.542, 5.283], [3.753, 7.246, 6.708], [2.174, 0.802, 6.498], [4.637, 6.172, 11.425], [5.979, 4.816, 6.213], [10.334, 9.829, 8.092], [5.356, 10.391, 7.382], [4.13, 4.898, 8.81], [1.809, 9.721, 6.469], [9.617, 2.202, 14.658], [4.487, 3.413, 11.53], [3.577, 0.885, 5.677], [9.269, 0.99, 10.095], [3.099, 6.165, 11.964], [1.512, 5.818, 12.104], [8.545, 7.534, 8.063], [7.538, 5.58, 22.117], [7.278, 5.737, 18.298], [2.286, 6.699, 22.414], [0.679, 6.711, 18.125], [2.242, 3.939, 19.062], [9.288, 1.447, 22.415], [5.596, 8.356, 18.391], [7.536, 8.106, 21.925], [0.927, 4.408, 16.059], [4.036, 4.115, 23.514], [4.028, 2.859, 21.93], [5.786, 8.072, 23.876], [2.286, 1.45, 22.415], [7.581, 9.81, 19.53], [5.788, 6.698, 22.408], [4.035, 9.364, 23.511], [2.289, 5.265, 23.943], [1.584, 10.16, 16.713], [8.481, 7.959, 17.698], [0.533, 8.105, 21.927], [7.382, 7.877, 19.526], [1.75, 0.265, 18.642], [4.031, 2.503, 19.581], [5.789, 5.264, 23.937], [0.534, 2.856, 21.932], [9.4, 1.811, 20.346], [10.277, 5.524, 14.516], [5.787, 1.448, 22.413], [9.287, 2.82, 23.885], [2.284, 8.072, 23.883], [5.786, 0.012, 23.94], [2.287, 0.014, 23.941], [4.036, 0.333, 22.121], [7.536, 2.856, 21.929], [2.177, 1.605, 20.253], [9.196, 6.079, 17.526], [8.803, 0.606, 18.796], [0.51, 3.09, 19.819], [4.055, 7.729, 19.656], [2.269, 6.767, 20.338], [4.25, 2.184, 15.201], [0.536, 9.361, 23.512], [7.537, 9.36, 23.51], [9.287, 0.01, 23.942], [8.67, 5.961, 13.444], [6.078, 3.761, 16.261], [5.773, 6.831, 20.362], [3.223, 0.521, 15.911], [9.286, 7.038, 20.176], [7.537, 0.331, 22.123], [2.098, 5.262, 17.605], [5.329, 5.377, 17.271], [9.286, 8.069, 23.88], [0.644, 7.883, 19.799], [0.423, 1.844, 18.26], [7.538, 4.114, 23.51], [5.686, 1.775, 20.27], [9.286, 5.263, 23.939], [2.542, 9.122, 19.451], [0.537, 4.112, 23.516], [10.48, 9.672, 18.974], [5.786, 2.823, 23.881], [6.778, 2.716, 14.134], [0.537, 0.329, 22.122], [0.539, 5.578, 22.123], [2.285, 2.823, 23.887], [9.289, 6.697, 22.41], [4.028, 8.108, 21.927], [9.854, 4.363, 18.71], [4.036, 5.582, 22.122], [7.952, 2.33, 18.167], [9.117, 0.54, 16.794], [6.186, 8.735, 16.267], [8.042, 9.083, 15.171], [7.376, 9.351, 12.621], [4.286, 9.526, 15.553], [5.057, 4.018, 18.855], [9.575, 2.819, 16.74], [7.91, 0.567, 14.347], [7.282, 3.716, 19.74], [3.477, 1.228, 17.904], [1.125, 4.608, 13.183], [10.223, 7.022, 15.757], [8.759, 4.83, 15.91], [6.989, 4.996, 14.388], [9.966, 9.151, 16.295], [2.656, 3.614, 14.51], [6.389, 0.892, 15.906], [3.544, 4.81, 16.252], [9.47, 8.295, 12.69], [6.044, 6.511, 15.746], [3.719, 6.445, 18.135]]}, "structure_after_r2SCAN": {"cell_angstrom": [10.5, 10.5, 29.0], "elements": "O O O O Si O O Si Si Si O O Si O O O O Si Si O O O O O Si Si O Si O O O O O Si Si Si O Si Si Si Si O O O O O O Si O O O O O O O O O O Si Si Si O O Si O O Si O O O Si O O O Hf O O Hf O O O Hf O O Hf O Hf Hf O O O O Hf Hf Hf O O O Hf Hf O O O O O O O Hf Hf Hf Hf O O Hf Hf O O O O Hf O O Hf Hf O Hf O Hf O O O Hf O O O O O O Hf O O O O O Y O O O O Y Y La O O O O Y Y Y O O La O O", "tags": "01001011111001110110111010011010100000000111001001101010000100000110111021211212122221222112111221122222221111111222111112112112121212122222121111111111111111111111", "positions_angstrom": [[6.782, 2.084, 7.296], [9.581, 8.288, 10.477], [2.41, 1.189, 8.094], [6.141, 0.869, 5.057], [0.054, 1.288, 13.759], [6.708, 7.78, 6.325], [5.37, 7.375, 12.118], [10.299, 2.001, 10.679], [10.154, 5.034, 9.601], [6.234, 8.63, 11.472], [3.12, 3.315, 12.399], [4.824, 8.987, 5.178], [7.979, 6.825, 6.743], [5.305, 2.031, 11.758], [4.627, 6.131, 9.804], [9.998, 10.263, 13.898], [10.348, 5.186, 7.978], [2.295, 0.477, 9.503], [8.512, 7.426, 9.676], [9.706, 1.882, 7.699], [1.099, 1.239, 10.193], [5.232, 4.77, 12.031], [8.78, 5.821, 9.975], [5.014, 4.557, 7.494], [5.048, 0.783, 10.75], [10.426, 5.354, 6.363], [1.465, 5.712, 5.911], [5.607, 2.306, 15.322], [2.111, 9.4, 9.162], [2.702, 5.34, 8.189], [10.084, 3.495, 10.123], [10.083, 3.88, 5.806], [10.388, 1.868, 12.264], [9.359, 0.531, 8.533], [7.016, 2.098, 5.684], [4.957, 0.007, 5.785], [5.346, 5.989, 5.235], [6.513, 0.741, 8.153], [1.21, 9.049, 7.817], [5.143, 7.518, 5.845], [9.977, 2.309, 6.152], [7.049, 7.88, 10.281], [0.616, 6.951, 12.969], [1.537, 1.451, 14.413], [9.336, 6.486, 5.868], [7.905, 10.429, 8.172], [3.503, 0.894, 10.424], [2.366, 6.455, 7.062], [0.948, 1.643, 5.818], [5.134, 9.708, 11.032], [6.075, 1.166, 9.6], [7.331, 5.355, 6.932], [0.862, 5.679, 10.511], [8.602, 1.874, 5.344], [4.119, 3.659, 9.888], [1.222, 7.476, 7.607], [6.362, 3.542, 5.283], [3.753, 7.246, 6.708], [2.174, 0.802, 6.498], [4.527, 6.171, 11.434], [5.979, 4.816, 6.213], [10.334, 9.829, 8.092], [5.356, 10.391, 7.382], [4.13, 4.898, 8.81], [1.809, 9.721, 6.469], [9.435, 2.218, 14.474], [4.4, 3.377, 11.502], [3.577, 0.885, 5.677], [9.152, 1.025, 10.072], [2.986, 6.188, 11.957], [1.385, 5.857, 12.035], [8.545, 7.534, 8.063], [7.112, 5.579, 21.852], [6.894, 5.744, 18.092], [1.86, 6.698, 22.149], [0.279, 6.742, 17.862], [1.833, 3.936, 18.818], [8.862, 1.446, 22.15], [5.214, 8.362, 18.146], [7.11, 8.105, 21.66], [0.585, 4.379, 15.884], [3.61, 4.114, 23.249], [3.602, 2.858, 21.666], [5.36, 8.07, 23.612], [1.86, 1.449, 22.15], [7.227, 9.797, 19.263], [5.362, 6.696, 22.144], [3.609, 9.363, 23.246], [1.863, 5.264, 23.678], [1.335, 10.095, 16.489], [8.071, 7.943, 17.441], [0.107, 8.104, 21.662], [6.978, 7.864, 19.286], [1.396, 0.262, 18.378], [3.636, 2.514, 19.344], [5.363, 5.262, 23.672], [0.108, 2.855, 21.667], [8.976, 1.8, 20.074], [10.013, 5.462, 14.323], [5.361, 1.447, 22.148], [8.861, 2.819, 23.62], [1.858, 8.071, 23.618], [5.36, 0.011, 23.675], [1.861, 0.013, 23.676], [3.61, 0.332, 21.856], [7.11, 2.854, 21.664], [1.769, 1.61, 20.002], [8.801, 6.07, 17.297], [8.427, 0.592, 18.506], [0.115, 3.065, 19.57], [3.662, 7.75, 19.394], [1.859, 6.759, 20.066], [4.011, 2.131, 15.003], [0.11, 9.36, 23.247], [7.111, 9.359, 23.245], [8.861, 0.009, 23.677], [8.416, 5.874, 13.238], [5.728, 3.745, 16.106], [5.348, 6.832, 20.106], [3.007, 0.452, 15.714], [8.891, 7.039, 19.917], [7.111, 0.33, 21.858], [1.731, 5.282, 17.392], [4.961, 5.378, 17.046], [8.86, 8.068, 23.615], [0.254, 7.89, 19.547], [0.028, 1.807, 18.021], [7.112, 4.113, 23.245], [5.276, 1.762, 20.016], [8.859, 5.262, 23.674], [2.128, 9.137, 19.262], [0.111, 4.111, 23.251], [10.106, 9.651, 18.624], [5.359, 2.822, 23.616], [6.615, 2.665, 14.085], [0.111, 0.328, 21.857], [0.112, 5.577, 21.858], [1.859, 2.822, 23.622], [8.862, 6.696, 22.145], [3.602, 8.107, 21.662], [9.452, 4.349, 18.481], [3.61, 5.581, 21.857], [7.56, 2.292, 17.874], [8.772, 0.515, 16.487], [5.932, 8.678, 16.029], [7.811, 9.001, 14.942], [7.184, 9.479, 12.45], [4.021, 9.438, 15.306], [4.657, 4.038, 18.646], [9.224, 2.833, 16.516], [7.71, 0.555, 14.279], [6.896, 3.677, 19.462], [3.144, 1.215, 17.696], [0.952, 4.606, 13.034], [9.87, 7.004, 15.496], [8.428, 4.812, 15.708], [6.693, 4.962, 14.167], [9.718, 9.102, 16.168], [2.397, 3.552, 14.372], [6.07, 0.818, 15.778], [3.191, 4.783, 16.064], [9.213, 8.262, 12.705], [5.735, 6.471, 15.524], [3.338, 6.465, 17.883]]}, "run_times": ["melt and quench of 2 cells with the learned potential PET-MAD, 64 runs (164 atoms): 2,254 to 5,238 s each on 4 vCPUs (AMD EPYC, Intel Xeon).", "r²SCAN relaxation, 128 runs (164 atoms): 128 to 759 s each on 16 vCPUs (AMD EPYC, Intel Xeon).", "HSE06 single point, 4 runs (164 atoms): 476 to 512 s each on 16 vCPUs (AMD EPYC)."]}